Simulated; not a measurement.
{"series": "The residual resistivity of amorphous Ru–Al–O with about 40 at.% O", "what_changes": "the share of Al, in place of Ru", "about": "These values are gathered from the members' own records, and the series may have further members that aren't given here. A pair of members is compared in the methods that have both. The methods disagree on it if two put it in opposite orders, each by more than any stated margin, and it's otherwise too close to tell if one is within that margin. Signs are counted likewise. A percentage is null where the mean size is within the margin. Agreement between methods doesn't show that they're right.", "quantities": [{"quantity": "the residual resistivity, in µΩ·cm", "methods_and_checks": ["The Kubo–Greenwood formula on plane-wave DFT in VASP, with our own extrapolation from an added scattering rate η to none, in three glasses of about 140 atoms that a learned potential quenched, with their atoms at rest after relaxations by a learned potential and then PBEsol. The cells' scatter leaves a value unsure by several per cent or more, in all the methods alike, so close members' order is unsure. We haven't tested the size of the glass's cell, or the speed of its quench. This method missed its lab check on glasses. r²SCAN (or PBEsol, for one with moments) was off by a factor of 1.5 on average, where our limit for passing is 1.35, against the measured resistivities of 14 amorphous alloys of transition metals with Si, Al or N. It was too low for 12 of them, and sevenfold too low for the richest in Si. It also put two of Ti with Si in the wrong order, among three pairs that differ only in composition. All were of two elements, only one had N, and none had Cu, Ru, Rh, Ir, B, C, O or two transition metals."], "members": [{"member": "12.1 at.% Al", "note": "Above about 300 µΩ·cm, localisation and the functionals' too small gaps matter, so the true value may be far higher. Its elements have begun to part, on the scale of the whole cell, so the value may depend on the cell's size.", "r²SCAN": 312.0, "PBEsol": 291.0, "LDA": 289.0}, {"member": "24.3 at.% Al", "note": "Above about 300 µΩ·cm, localisation and the functionals' too small gaps matter, so the true value may be far higher. Its elements have begun to part, on the scale of the whole cell, so the value may depend on the cell's size.", "r²SCAN": 456.0, "PBEsol": 432.0, "LDA": 429.0}], "agreement": {"margin": 10.0, "all methods": {"on_each_member's_sign": {"agree": 2, "disagree": 0}, "on_each_pair's_order": {"agree": 1, "disagree": 0}}, "PBEsol against r²SCAN": {"on_each_member's_sign": {"agree": 2, "disagree": 0}, "on_each_pair's_order": {"agree": 1, "disagree": 0}, "mean_difference": -22.5, "mean_absolute_difference_as_percent_of_the_mean_size": 5.9, "mean_absolute_difference_in_changes_between_members_as_percent_of_their_mean_size": 2.1}, "LDA against r²SCAN": {"on_each_member's_sign": {"agree": 2, "disagree": 0}, "on_each_pair's_order": {"agree": 1, "disagree": 0}, "mean_difference": -25.0, "mean_absolute_difference_as_percent_of_the_mean_size": 6.5, "mean_absolute_difference_in_changes_between_members_as_percent_of_their_mean_size": 2.8}}}]}